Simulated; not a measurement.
{"formula": "Bi2MgO5", "space_group": "Pbca", "property": "orbital make-up of the electronic states", "method": {"name": "r²SCAN, with Löwdin's projections of the states", "program": "our DFT code", "known_error": "In our tests on 61 crystals, our DFT code and VASP agreed within 0.05 eV on a centre and 1 point on a share nine times in ten, but another choice of orbitals often changes a share by 10 to 60% of itself, and typically moves a centre by 0.1 eV, or by 0.3 for an early metal's d and 0.7 for a metal's p."}, "notes": ["Our DFT code projects the states on free atoms' orbitals, made orthogonal by Löwdin's method, and our own script averages over energy, so counts and shares are approximate.", "A shell's centre is the mean energy of the middle 80% of its filled states, over all its element's atoms, and its marks are the means around their 10% and 90% points. Its count includes its share of the bonds, so a formally empty shell has one too.", "What a shell has below the lowest energy that is counted, as in the 2s bands of N, O and F, is left out, so its count can be short.", "Energies are from the valence-band top, and states are counted down to −12 eV, or −17 for Bi 6s. A shell may have gaps between its marks, so its centre is a mean and needn't be a level. Weight in a distant band can pull a mark far out, and the centre too.", "The shares of the highest filled and the lowest empty state are means over any states that are degenerate with them. Those within 0.3 eV can differ, since a flatter band nearby can outweigh that state.", "The rest of the states lies in shells that aren't named, such as most elements' outer s, or in no orbital, as between the atoms. Most metals' empty p shells aren't projected on, so their neighbours' counts and shares take in part of that weight.", "These states are calculated without spin–orbit coupling, which would split Bi 6p."], "caution": "The crystal's structure or ground state is in some doubt; see the notes after the results.", "values": {"filled_shells": {"Bi 6s": {"electrons_per_atom": 1.4, "centre_eV": -8.68, "lower_mark_eV": -10.0, "upper_mark_eV": -2.7}, "Bi 6p": {"electrons_per_atom": 1.2, "centre_eV": -3.8, "lower_mark_eV": -5.1, "upper_mark_eV": -1.7}, "O 2p": {"electrons_per_atom": 5.1, "centre_eV": -2.36, "lower_mark_eV": -5.3, "upper_mark_eV": -0.8}}, "shares_within_0.3_eV_of_the_valence_band_top_percent": {"O 2p": 78, "Bi 6s": 13, "Bi 6p": 7, "the rest": 2}, "shares_within_0.3_eV_of_the_conduction_band_bottom_percent": {"O 2p": 52, "Bi 6s": 26, "Bi 6p": 9, "the rest": 13}, "shares_of_the_highest_filled_state_percent": {"O 2p": 79, "Bi 6s": 12, "Bi 6p": 7, "the rest": 2}, "shares_of_the_lowest_empty_state_percent": {"O 2p": 48, "Bi 6s": 25, "Bi 6p": 11, "the rest": 15}}, "structure": {"cell": {"a": 5.506, "b": 16.031, "c": 10.122}, "sites": [["Bi", "8c", 0.1134, 0.2478, 0.137], ["Bi", "8c", 0.1042, 0.0648, 0.8834], ["Mg", "8c", -0.053, 0.5987, 0.1438], ["O", "8c", 0.0262, 0.6797, 0.6889], ["O", "8c", 0.1049, 0.5119, 0.7694], ["O", "8c", 0.1806, 0.6353, 0.0058], ["O", "8c", 0.1871, 0.5512, 0.4811], ["O", "8c", 0.3197, 0.1699, 0.2714]], "relaxed_in": "r²SCAN", "starting_structure": "a calculated one from the Materials Project"}, "ground_state": {"method": "r²SCAN", "program": "our DFT code", "energy_above_hull_meV_per_atom": 34, "magnetic_order": "none"}, "notes_on_the_results": {"notes": ["The remaining notes are on the crystal's structure and ground state.", "The crystal's relaxation moved far from the starting structure.", "At its size, the gap in r²SCAN is typically 20 to 40% too narrow, by our tests, and can be under half the real one."]}, "run_times": {"this_property": ["Our DFT code, r²SCAN single point with density of states (64 atoms, 54 k-points, 240-point k-mesh for the density of states): 4.2 min on 16 vCPUs (AMD EPYC)."]}}